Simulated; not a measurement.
{"material": "Mn₅Ge₃ on InAlAs₂(001)", "family": "semiconductors under one contact", "design": {"semiconductor": "InAlAs2", "face": "(001)", "contact": "Mn5Ge3"}, "method": "Our DFT code. The contact is strained by up to 7% to fit the semiconductor's face, in up to eight orientations. For each, the learned potential PET-MAD searches where the two crystals end and how their outer atoms lie. Cells are ranked by its interface energy plus its energy for straining 1 nm of the contact. The lowest four, of those within 0.4 J/m² of the lowest, are relaxed in r²SCAN with PAW at 480 eV. Each alternates semiconductor and contact, with no vacuum and two interfaces, which are searched separately. Unless the face is polar, its barrier is the mean of the two. The electrostatic potential in the semiconductor's middle places the bulk's HSE06 band edges against r²SCAN's Fermi level, and the result is the mean over the cells. A cell's k-mesh is shifted to leave out the zone's centre and its other high-symmetry points, so that r²SCAN's narrow gap holds the Fermi level back less. VASP supplied the edges' small steps from the k-mesh to the true extrema, and the valence edge's rise by spin–orbit coupling.", "check_against_measurements": {"summary": "The calculated electron barriers were compared with 84 published values, for cleanly laid metals and a few silicides on 16 semiconductors, and their difference between two semiconductors under one contact was 0.42 eV off (root mean square), or 0.38 eV without two partly finished cases. Diamond, SiC, GaN and ZnO were then set aside, as their barriers had been 0.6 to 1.2 eV off in separate checks of changing the contact, and on the other eleven it was 0.30 eV off, against 0.58 eV for predicting none, with barriers that were 0.16 eV too low on average, and nearly 0.4 eV on ZnS, ZnTe and CdTe. The difference between two contacts on one III–V crystal was worse than predicting none, and so was that between two nitrides or other such compounds on Si or Ge. On Ge, counting a later comparison, six of the seven contacts that were calculated under 0.35 eV measure 0.49 to 0.60. The ordered alloys, InAs, GaSb, AlSb, AlP, BP, BAs, BeTe, CdSe, the polar faces of CdS, compound contacts on any of these but Si and Ge, hole barriers, interface energies and the effect of changing the face are unchecked.", "properties": {"electron barrier": {"bar": "missed, with an error in a change of 0.42 eV, against a bar of 0.40 and 1.50 for predicting no change, once two partly finished cases are counted", "least_change_taken_as_resolved": "0.45 eV"}}, "failed": {"a barrier's change between two contacts on one III–V crystal": "an error in a change of 0.22 eV, against a bar of 0.40 and 0.17 for predicting no change", "a barrier's change between two nitrides or other such compounds on Si or Ge": "an error in a change of 0.36 eV, against a bar of 0.40 and 0.26 for predicting no change"}}, "no_result": "1 of its 1 cells gave no result, as their electrons didn't reach self-consistency, their distances or energies were impossible, or their runs were lost.", "run_times": ["structure search with the learned potential PET-MAD, 3 runs (141 to 238 atoms): 901 to 1,794 s each on 16 vCPUs (AMD EPYC)."]}